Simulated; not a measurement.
{"formula": "CsAlSbH", "space_group": "R3m", "property": "spin–orbit splittings at the band edges", "method": {"name": "r²SCAN with spin–orbit coupling", "program": "dft", "known_error": "In our tests on 11 semiconductors with no atom heavier than tellurium, r²SCAN's split-off energies were typically 5% under the measured ones (in Carrier and Wei, arXiv:cond-mat/0403409), while its gaps are usually too narrow, and its spin splittings have had only one test against measurement (Sakano et al., arXiv:1205.3005)."}, "notes": ["The bands, and so the gap, were made self-consistent with spin–orbit coupling, with no atom moved.", "Coordinates of k are in the reciprocal axes of the conventional cell.", "The remaining notes are on the crystal's structure and ground state.", "The gap in r²SCAN+rVV10 is typically 20 to 30% too narrow, by our tests.", "With spin–orbit coupling a gap in r²SCAN+rVV10 is usually too narrow, so it needn't be nearer the real one than the gap without."], "values": {"r²SCAN_gap_without_the_coupling_eV": 2.09, "r²SCAN_gap_with_the_coupling_eV": 1.9, "valence_top_at": "zone-boundary point k = (0, 0, 1.5)", "conduction_bottom_at": "near k = (0, 0.47, 1.28)", "valence_spin_splitting_meV": 0, "valence_spin_splitting_coefficient_α_eV_Å": "under 0.05", "conduction_spin_splitting_meV": 10}, "structure": {"cell": {"a": 4.415, "c": 20.56}, "sites": [["Cs", "3a", 0, 0, 0], ["Al", "3a", 0, 0, 0.4841], ["Sb", "3a", 0, 0, 0.1935], ["H", "3a", 0, 0, 0.4037]], "relaxed_in": "r²SCAN+rVV10", "starting_structure": "a calculated one from the Alexandria database"}, "ground_state": {"method": "r²SCAN+rVV10", "program": "dft", "energy_above_hull_meV_per_atom": 0, "magnetic_order": "none"}, "notes_on_the_results": {"notes": ["Without the coupling, the valence edge at the zone-boundary point k = (0, 0, 1.5) has three levels within 460 meV. With it, the second pair of levels there lies 256 meV lower than the first, and the third 776 meV lower. The closest fit to one threefold level has a split-off energy of 502 meV. That doesn't count as a value, since levels so far apart may be unrelated, and fit by chance.", "Without the coupling, the conduction edge isn't a threefold level that lies clear of the other bands, so it gets no split-off energy.", "Spins at the valence edge: the band's two branches lie within 1 meV of each other. Near the zone-boundary point k = (0, 0, 1.5) they have no splitting that is linear in k, or one with a coefficient under 0.05 eV Å.", "Spins at the conduction edge: the band's two branches lie 9.5 meV apart. The edge lies 0.104 Å⁻¹ from the zone-boundary point k = (0, 0.5, 1), where time reversal makes them meet, and 8.2 meV lower than the band there. Near that point they part by 2αk, with α of 0.24 eV Å along [1 0 0], 0.06 roughly along [1 3 −1], and next to nothing at right angles to both. But the edge lies in a direction in which they part far less, so it has been moved by something else, and no linear coefficient describes it."]}, "run_times": {"this_property": ["r²SCAN single point, 2 runs (4 atoms): 4 s (108 k-points) and 6 s (392 k-points) on 4 vCPUs (AMD EPYC).", "r²SCAN single point with band energies, 2 runs (4 atoms, 108 k-points): 7 s (bands at 68 k-points) and 10 s (bands at 32 k-points) on 4 vCPUs (AMD EPYC).", "r²SCAN+SOC single point with band energies (4 atoms, 108 k-points, with a search for the band edges over many further k-points): 11 s on 16 vCPUs (Intel Xeon).", "Together these used 4.7 vCPU-minutes."]}}